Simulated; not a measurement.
{"formula": "AgZnAsO4", "space_group": "I-4", "property": "Raman spectrum", "method": {"name": "harmonic modes at Γ, from force constants, Born charges and Raman tensors by perturbation theory in r²SCAN, with Placzek's formula for a powder's areas at 532 nm and 300 K, off resonance", "program": "The DFT code, with our own scripts for the modes, their symmetries and their areas", "known_error": "In our tests on 40 insulators, half of 110 measured Raman lines were met within 1.4%, and nine in ten within 7%; the line of largest area was the one that is measured strongest in 8 of 10 crystals (whose spectra we took from memory), and no efficiency was set against a measured one."}, "notes": ["Strongest means of largest area. Widths aren't calculated, and a narrow line may stand taller.", "Only a few kinds of bond are examined in naming a mode's motion, so it may also stretch others.", "The remaining notes are on the crystal's structure and ground state.", "r²SCAN puts Cu's and Ag's filled d levels too high, so such a compound's gap is typically 0.8 to 1.5 eV too narrow, and can close."], "caution": "Some of these results are doubtful; see the notes after them.", "values": {"lines_allowed_by_symmetry": 13, "strongest_line_cm-1": 831, "strongest_line_percent_of_area": 49, "strongest_line_efficiency_1e-9_per_cm_per_sr": 420, "total_efficiency_1e-9_per_cm_per_sr": 850, "lines": [{"frequency_cm-1": 54, "symmetry": "B", "area_percent_of_strongest": 7, "kinetic_energy_and_motion": "Ag 65%, As 16%"}, {"frequency_cm-1": 71, "symmetry": "E", "area_percent_of_strongest": "<1", "kinetic_energy_and_motion": "Ag 48%, Zn 24%, O 23%"}, {"frequency_cm-1": 181, "symmetry": "B", "area_percent_of_strongest": "<1", "kinetic_energy_and_motion": "Zn 60%, O 31%"}, {"frequency_cm-1": 194, "symmetry": "E", "area_percent_of_strongest": 1, "kinetic_energy_and_motion": "O 61%, Ag 17%"}, {"frequency_cm-1": 235, "symmetry": "E", "area_percent_of_strongest": 3, "kinetic_energy_and_motion": "O 40%, Zn 36%, As 24%"}, {"frequency_cm-1": 274, "symmetry": "A", "area_percent_of_strongest": 13, "kinetic_energy_and_motion": "O 100%"}, {"frequency_cm-1": 360, "symmetry": "B", "area_percent_of_strongest": 8, "kinetic_energy_and_motion": "O 65%, As 32%; bends AsO₄ groups"}, {"frequency_cm-1": 402, "symmetry": "A", "area_percent_of_strongest": 50, "kinetic_energy_and_motion": "O 100%"}, {"frequency_cm-1": 451, "symmetry": "B", "area_percent_of_strongest": 5, "kinetic_energy_and_motion": "O 91%; bends AsO₄ groups"}, {"frequency_cm-1": 464, "symmetry": "E", "area_percent_of_strongest": 2, "kinetic_energy_and_motion": "O 72%, As 18%; bends AsO₄ groups"}, {"frequency_cm-1": 784, "symmetry": "B", "area_percent_of_strongest": 7, "kinetic_energy_and_motion": "O 82%, As 18%; stretches As–O antisymmetrically"}, {"frequency_cm-1": 800, "symmetry": "E", "area_percent_of_strongest": 5, "kinetic_energy_and_motion": "O 83%, As 17%; stretches As–O antisymmetrically"}, {"frequency_cm-1": 831, "symmetry": "A", "area_percent_of_strongest": 100, "kinetic_energy_and_motion": "O 100%; stretches As–O symmetrically"}], "optical_modes_by_where_symmetry_allows_them": {"Raman": "3A", "Raman and infrared": "5B + 5E"}, "mean_electronic_permittivity": 3.45}, "structure": {"cell": {"a": 5.048, "c": 8.002}, "sites": [["Ag", "2a", 0, 0, 0], ["Zn", "2c", 0, 0.5, 0.25], ["As", "2b", 0, 0, 0.5], ["O", "8g", 0.1661, 0.2216, 0.3805]], "relaxed_in": "r²SCAN", "starting_structure": "a calculated one from the Alexandria database"}, "ground_state": {"method": "r²SCAN", "program": "dft", "energy_above_hull_meV_per_atom": 19, "magnetic_order": "none"}, "notes_on_the_results": {"notes": ["In the vibration at 831 cm⁻¹, with the largest move of an atom taken as 0.1 Å, the first-order changes of length include +0.10 Å for As–O (1.69 Å long), −0.07 Å for Zn–O (1.94 Å long) and −0.04 Å for Ag–O (2.39 Å long).", "With a least direct gap of only 2.02 eV in r²SCAN, the Raman strengths are rough, and in our test a gap of 1.2 eV gave ZnO the wrong strongest line. They grow fast as a gap narrows, so any error in the gap shows in them, and a laser of 2.33 eV that is near the real gap, or above it, gives other strengths, by resonance.", "Polar modes are given at their transverse frequencies, with only the Raman area that is scattered within about 15 cm⁻¹ of those. Their longitudinal and oblique waves scatter at other frequencies, up to 865 cm⁻¹, and are left out of the lines, the total and the shares.", "A separate calculation of its harmonic spectrum, by frozen waves, found no imaginary mode at its own wavevectors."]}, "run_times": {"this_property": ["r²SCAN DFPT Γ-point phonons, permittivity and Born charges with their ground state (7 atoms, 144 k-points, further k-points of its own for the field's response): 30 s on 16 vCPUs (AMD EPYC).", "r²SCAN DFPT Raman tensors and χ⁽²⁾ with their ground state (7 atoms, 5×5×5 k-mesh, further k-points of its own for the field's response): 59 s on 16 vCPUs (AMD EPYC).", "Together these used 24 vCPU-minutes."]}}